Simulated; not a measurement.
{"formula": "PbO", "space_group": "P4/nmm", "property": "the electronic and static permittivities, Born charges and optical vibrations at Γ", "method": {"name": "the dielectric response, starting from the crystal as relaxed in HSEsol", "program": "our DFT code", "run_in": "HSEsol", "as_run": ["Our DFT code calculated the response to a field and the vibrations at Γ by perturbation theory in HSEsol, for the relaxed crystal."], "by_quantity": ["birefringence: HSEsol, of the electrons alone, at long wavelengths; in size", "refractive index: HSEsol, of the electrons alone, at long wavelengths"], "in_general": "Perturbation theory gives the electronic permittivity and, except in most magnets, the Born charges. Where it can't take the ground state's functional, another stands in. Harmonic vibrations give the ions' part. Against measurements, r²SCAN's electronic permittivity was typically 5% off (HSE06's 2%), at worst 31% high or 66% low, and the top frequency 3%. Across 120 crystals, r²SCAN's static permittivity was typically 4% off below 20, and 21% above. Our DFT code gives the electrons' response and force constants. A repeat uses VASP. Our own scripts take slopes where runs give only forces or Berry phases, impose symmetry and sum rules, find the modes, and apply Gonze and Lee's formulas."}, "notes": ["Our DFT code calculated the response to a field and the vibrations at Γ by perturbation theory in HSEsol, for the relaxed crystal."], "values": {"electronic_permittivity": 5.49, "static_permittivity": 14.4, "refractive_index": 2.344, "birefringence": 0.061, "lowest_optical_vibration_at_Γ_in_cm⁻¹": 86, "highest_vibration_at_Γ_without_the_longitudinal_shift_in_cm⁻¹": 430, "highest_vibration_at_Γ_with_the_longitudinal_shift_in_cm⁻¹": 511}, "structure": {"origin_choice": 2, "cell": {"a": 3.935, "c": 5.22}, "sites": [["Pb", "2c", 0.25, 0.25, 0.2254], ["O", "2a", 0.75, 0.25, 0]], "relaxed_in": "HSEsol", "starting_structure": "a measured one from the Crystallography Open Database"}, "notes_on_the_results": {"notes": ["Electronic permittivity ε∞, with the ions held: 5.59 in the plane of a and b and 5.30 along c, with a mean of 5.49. Well below the gap and above the vibrations, the mean gives a refractive index of 2.344, and the birefringence is 0.061, with the lower index for a field along c.", "Born charges in e, as means over directions: Pb +2.88 (principal values +2.34, +3.16 and +3.16), O −2.88 (principal values −3.16, −3.16 and −2.34).", "Static permittivity, with the ions free and the cell held: 17.7 in the plane of a and b and 7.84 along c, with a mean of 14.4. Of the 8.94 that the ions add to the mean, 8.09 comes from the vibration at 259 cm⁻¹ (kinetic energy 93% O) and 0.85 from that at 420 cm⁻¹ (93% O). The polar vibrations' mean frequency, weighted by what each adds and taken over inverse squares, is 267 cm⁻¹.", "Optical vibrations at Γ, without the longitudinal shift, in cm⁻¹: 86 (×2), 156, 259* (×2), 358, 420*, 430 (×2). Those marked * are infrared-active. The lowest one's kinetic energy is 100% Pb, and the highest one's 100% O. With the field that a long polar wave brings, the highest frequency in any direction is 511 cm⁻¹, and that vibration's kinetic energy is 93% O."]}, "run_times": {"this_calculation": ["Our DFT code, HSEsol DFPT Γ-point phonons with their ground state (4 atoms, 245 k-points): 2.0 min on 16 vCPUs (AMD EPYC).", "Our DFT code, HSEsol single point (4 atoms, 64 k-points): 7 s on 16 vCPUs (AMD EPYC).", "Our DFT code, HSEsol DFPT permittivity and Born charges with their ground state (4 atoms, 64 k-points, 64-point k-mesh for the field's response in a reduced basis, 768-point k-mesh for the sum of the electric susceptibility, 3×3×3 k-mesh for the exact exchange in that response): 6.0 min on 32 vCPUs (AMD EPYC).", "Together these used 3.8 vCPU-hours."]}}